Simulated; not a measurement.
{"formula": "C12H8Cl2CoN4S2", "space_group": "P-1", "property": "refractive index and optical absorption", "method": {"name": "r²SCAN+rVV10 by independent particles, moved to HSE06's gap, without excitons, local fields, phonons or spin–orbit coupling", "program": "dft", "known_error": "We have no test on magnets, and in our tests on 54 other crystals with direct gaps over 1.2 eV, it missed the refractive index measured below the gap by 3% on average."}, "notes": ["The onsets share the error of HSE06's gap. In our tests on 44 magnetic insulators of 3d metals, HSE06 missed the measured gap, mostly an edge of absorption, by 0.7 eV on average, and was usually too wide.", "The remaining notes are on the crystal's structure and ground state.", "Without a U, the gap in r²SCAN+rVV10 of a compound with moments on an open d shell can be several times too narrow.", "r²SCAN+rVV10 can choose the wrong magnetic order, or give one to a crystal that really has none."], "caution": "Some of these results are doubtful; see the notes after them.", "structure": {"cell": {"a": 7.983, "b": 9.184, "c": 10.438, "alpha": 72.77, "beta": 83.65, "gamma": 81.29}, "sites": [["Co", "1a", 0, 0, 0], ["Co", "1e", 0.5, 0.5, 0], ["C", "2i", 0.0121, 0.8648, 0.7622], ["C", "2i", 0.0355, 0.1608, 0.3521], ["C", "2i", 0.1121, 0.6454, 0.0971], ["C", "2i", 0.1932, 0.0921, 0.3969], ["C", "2i", 0.2364, 0.979, 0.217], ["C", "2i", 0.2412, 0.4274, 0.6978], ["C", "2i", 0.2853, 0.5419, 0.5838], ["C", "2i", 0.2979, 1.0019, 0.3275], ["C", "2i", 0.3075, 0.4188, 0.8175], ["C", "2i", 0.3932, 0.6429, 0.5931], ["C", "2i", 0.396, 0.8436, 0.9294], ["C", "2i", 0.4532, 0.6261, 0.7164], ["N", "2i", 0.0542, 0.7746, 0.0808], ["N", "2i", 0.0845, 0.0444, 0.1719], ["N", "2i", 0.4118, 0.516, 0.8279], ["N", "2i", 0.4554, 0.7144, 0.9624], ["H", "2i", 0.0469, 0.7667, 0.5963], ["H", "2i", 0.1329, 0.8111, 0.8028], ["H", "2i", 0.1561, 0.3471, 0.6958], ["H", "2i", 0.2751, 0.3319, 0.9088], ["H", "2i", 0.3124, 0.9064, 0.1619], ["H", "2i", 0.4244, 0.952, 0.3566], ["H", "2i", 0.4319, 0.7322, 0.5061], ["H", "2i", 0.4616, 0.2981, 0.273], ["S", "2i", 0.1914, 0.4672, 0.1208], ["S", "2i", 0.309, 0.0219, 0.8857], ["Cl", "2i", 0.2074, 0.5612, 0.4313], ["Cl", "2i", 0.2581, 0.1163, 0.541]], "relaxed_in": "r²SCAN+rVV10", "starting_structure": "a measured one from the Crystallography Open Database"}, "values": {"refractive_index_at_long_wavelengths": 1.86, "electronic_permittivity": 3.47, "refractive_index_at_589_nm": 1.92, "refractive_index_at_589_nm_by_polarisation": {"at 35° from a": 1.74, "at 20° from c": 1.94, "at 37° from b": 2.08}, "birefringence_at_long_wavelengths": 0.288, "birefringence_at_589_nm": 0.344, "abbe_number": 15, "onset_of_direct_absorption_at_1_per_μm_eV": 2.82, "onset_above_band_gap_eV": 0.02, "onset_of_direct_absorption_at_10_per_μm_eV": 2.94, "direct_absorption_at_589_nm_per_μm": 0, "efficiency_of_an_ideal_solar_cell_0.5_μm_thick_by_direct_absorption_percent": 4.2}, "ground_state": {"method": "r²SCAN+rVV10", "program": "dft", "energy_above_hull_meV_per_atom": 341, "magnetic_order": "ferrimagnetic", "kind_of_order_is_decided_in_this_method": false}, "notes_on_the_results": {"notes": ["Every transition is moved up by 1.81 eV, which makes the least direct gap 2.82 eV, as in HSE06. The band gap in HSE06 is 2.80 eV, and without phonons nothing is absorbed between the two.", "The transition across r²SCAN+rVV10's least direct gap, at Γ, is forbidden or nearly so: its Kane energy 2|p|²/m is under 0.01 eV. The first transition at that point whose mean Kane energy is 1 eV or more lies 2.99 eV higher.", "Some polarisation reaches 1 per μm at 2.82 eV, and at 3.93 eV all of them do, a spread of 1.10 eV. The first polarisation lies at 31° from b and the last at 23° from c, 88° apart. In between, the strongest absorption falls back to 0.00 per μm, at 3.08 eV.", "Up to 10 eV, the mean ε₂, smoothed by 0.1 eV, has peaks of 0.60 at 2.9 eV, 1.1 at 4.4 eV and 6.1 at 6.9 eV.", "Sunlight (AM1.5G) offers 3.1 mA/cm² above the band gap of 2.80 eV, of which a film 500 nm thick on a mirror, with no reflection at its front, absorbs 1.9. With only the radiative loss of a perfect absorber with that gap, a film's efficiency would be 4.2%. That is as uncertain as the absorption near the edge.", "The shift exceeds the gap that it corrects, so the strength of the absorption near the edge is uncertain. Where that absorption is strong, the index is uncertain too, even at long wavelengths. In a magnet one shift for all transitions is crude, and those within an ion's own shell, which colour many such crystals, are missing. Local fields would lower the index and the absorption most for light polarised perpendicular to its chains.", "The remaining notes are on the crystal's structure and ground state.", "Its volume ends 6% smaller than in the measured structure from which it began. The calculation leaves out thermal and zero-point expansion.", "An atom of Co has a shortest bond of 1.88 Å, against 2.05 in the starting structure. So it may have ended in a lower spin state than the real crystal's, and then the structure, moments and gap aren't the real one's.", "The magnetic order is undecided, since the lowest states are too close to rank with confidence."]}, "run_times": {"this_property": ["HSE06 single point with band energies (58 atoms, 12 k-points, bands at 7 k-points, spin-polarised): 1.8 min on 32 vCPUs (AMD EPYC).", "r²SCAN+rVV10 single point with independent-particle optics (58 atoms, 64 k-points, 290 bands, k·p interpolation between the k-points, spin-polarised): 4.9 min on 16 vCPUs (AMD EPYC).", "r²SCAN+rVV10 single point with independent-particle optics, with its SCF unconverged (58 atoms, 64 k-points, 1 k-point for the optics, 82 empty bands, spin-polarised): 13 min on 16 vCPUs (AMD EPYC).", "r²SCAN+rVV10 single point with independent-particle optics (58 atoms, 64 k-points, 1 k-point for the optics, 82 empty bands, spin-polarised): 9.5 min on 16 vCPUs (AMD EPYC).", "Together these used 8.2 vCPU-hours."]}}